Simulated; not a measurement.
{"series": "Responses to fields and strains: Hf0.5Zr0.5O2 with 2 Sr on cation sites and 2 anion vacancies, in a cell of 32 formula units, as a (111) film", "what_changes": "the strain", "about": "These values are gathered from the members' own records, and the series may have further members that aren't given here. A pair of members is compared in the methods that have both. The methods disagree on it if two put it in opposite orders, each by more than any stated margin, and it's otherwise too close to tell if one is within that margin. Signs are counted likewise. A percentage is null where the mean size is within the margin. Agreement between methods doesn't show that they're right.", "quantities": [{"quantity": "the polar phase's static permittivity normal to the film", "methods_and_checks": ["DFT, for one domain at 0 K, from structures that the learned potential PET-MAD proposed. Each functional has its own relaxations. Against measurements, the static permittivity of stress-free cells in r²SCAN+rVV10 had errors of −31 to +145% (8 values) in HfO2 and its alloys and −11 to +27% (6 values) in ZrO2 and its alloys."], "members": [{"member": "-2%", "r²SCAN+rVV10": 26.7, "r²SCAN": 27.1, "PBEsol": 28.3, "LDA": 28.3}, {"member": "0%", "r²SCAN+rVV10": 23.9, "r²SCAN": 25.0, "PBEsol": 25.4, "LDA": 23.8}, {"member": "2%", "note": "In r²SCAN and PBEsol the polar cell lies 30 to 34% of the way from the pure phase to the tetragonal phase, so its piezoelectric constants can be far from an undistorted one's. The polar phase's ions don't respond linearly to fields of ±1 MV/cm in r²SCAN+rVV10, so its linear values may hold only for much smaller ones. The polar phase's atoms moved further after its cell was relaxed, which leaves a stress of 1.5 GPa in PBEsol.", "r²SCAN+rVV10": 26.9, "r²SCAN": 29.8, "PBEsol": 30.8, "LDA": 30.3}], "agreement": {"margin": 0.3, "all methods": {"on_each_member's_sign": {"agree": 3, "disagree": 0}, "on_each_pair's_order": {"agree": 2, "disagree": 0, "too_close_to_tell": 1}}, "r²SCAN against r²SCAN+rVV10": {"on_each_member's_sign": {"agree": 3, "disagree": 0}, "on_each_pair's_order": {"agree": 2, "disagree": 0, "too_close_to_tell": 1}, "mean_difference": 1.47, "mean_absolute_difference_as_percent_of_the_mean_size": 5.7, "mean_absolute_difference_in_changes_between_members_as_percent_of_their_mean_size": 83.3}, "PBEsol against r²SCAN+rVV10": {"on_each_member's_sign": {"agree": 3, "disagree": 0}, "on_each_pair's_order": {"agree": 2, "disagree": 0, "too_close_to_tell": 1}, "mean_difference": 2.33, "mean_absolute_difference_as_percent_of_the_mean_size": 9.0, "mean_absolute_difference_in_changes_between_members_as_percent_of_their_mean_size": 80.0}, "LDA against r²SCAN+rVV10": {"on_each_member's_sign": {"agree": 3, "disagree": 0}, "on_each_pair's_order": {"agree": 2, "disagree": 0, "too_close_to_tell": 1}, "mean_difference": 1.63, "mean_absolute_difference_as_percent_of_the_mean_size": 6.6, "mean_absolute_difference_in_changes_between_members_as_percent_of_their_mean_size": 116.7}}}, {"quantity": "the polar phase's e33, in C/m²", "methods_and_checks": ["DFT, for one domain at 0 K, from structures that the learned potential PET-MAD proposed. Each functional has its own relaxations. Signs are for an axis along the polarisation, as counted from the fluorite structure. This quantity wasn't checked against measurements in HfO2 or ZrO2."], "members": [{"member": "-2%", "r²SCAN+rVV10": -1.71, "r²SCAN": -1.33, "PBEsol": -1.46, "LDA": -1.77}, {"member": "0%", "r²SCAN+rVV10": -1.46, "r²SCAN": -1.27, "PBEsol": -1.34, "LDA": -1.58}, {"member": "2%", "note": "In r²SCAN and PBEsol the polar cell lies 30 to 34% of the way from the pure phase to the tetragonal phase, so its piezoelectric constants can be far from an undistorted one's. The polar phase's ions don't respond linearly to fields of ±1 MV/cm in r²SCAN+rVV10, so its linear values may hold only for much smaller ones. The polar phase's atoms moved further after its cell was relaxed, which leaves a stress of 1.5 GPa in PBEsol.", "r²SCAN+rVV10": -1.51, "r²SCAN": -1.67, "PBEsol": -1.17, "LDA": -1.28}], "agreement": {"margin": 0.015, "all methods": {"on_each_member's_sign": {"agree": 3, "disagree": 0}, "on_each_pair's_order": {"agree": 1, "disagree": 2}}, "r²SCAN against r²SCAN+rVV10": {"on_each_member's_sign": {"agree": 3, "disagree": 0}, "on_each_pair's_order": {"agree": 2, "disagree": 1}, "mean_difference": 0.137, "mean_absolute_difference_as_percent_of_the_mean_size": 15.6, "mean_absolute_difference_in_changes_between_members_as_percent_of_their_mean_size": 216.0}, "PBEsol against r²SCAN+rVV10": {"on_each_member's_sign": {"agree": 3, "disagree": 0}, "on_each_pair's_order": {"agree": 2, "disagree": 1}, "mean_difference": 0.237, "mean_absolute_difference_as_percent_of_the_mean_size": 15.2, "mean_absolute_difference_in_changes_between_members_as_percent_of_their_mean_size": 88.0}, "LDA against r²SCAN+rVV10": {"on_each_member's_sign": {"agree": 3, "disagree": 0}, "on_each_pair's_order": {"agree": 2, "disagree": 1}, "mean_difference": 0.0167, "mean_absolute_difference_as_percent_of_the_mean_size": 8.8, "mean_absolute_difference_in_changes_between_members_as_percent_of_their_mean_size": 140.0}}}, {"quantity": "the polar phase's d33 with its plane clamped, in pm/V", "methods_and_checks": ["DFT, for one domain at 0 K, from structures that the learned potential PET-MAD proposed. Each functional has its own relaxations. Signs are for an axis along the polarisation, as counted from the fluorite structure. This quantity wasn't checked against measurements in HfO2 or ZrO2."], "members": [{"member": "-2%", "r²SCAN+rVV10": -6.31, "r²SCAN": -5.87, "PBEsol": -5.68, "LDA": -5.82}, {"member": "0%", "r²SCAN+rVV10": -3.6, "r²SCAN": -4.15, "PBEsol": -3.42, "LDA": -2.78}, {"member": "2%", "note": "In r²SCAN and PBEsol the polar cell lies 30 to 34% of the way from the pure phase to the tetragonal phase, so its piezoelectric constants can be far from an undistorted one's. The polar phase's ions don't respond linearly to fields of ±1 MV/cm in r²SCAN+rVV10, so its linear values may hold only for much smaller ones. The polar phase's atoms moved further after its cell was relaxed, which leaves a stress of 1.5 GPa in PBEsol.", "r²SCAN+rVV10": 1.23, "r²SCAN": 1.47, "PBEsol": 3.1, "LDA": 8.23}], "agreement": {"margin": 0.05, "all methods": {"on_each_member's_sign": {"agree": 3, "disagree": 0}, "on_each_pair's_order": {"agree": 3, "disagree": 0}}, "r²SCAN against r²SCAN+rVV10": {"on_each_member's_sign": {"agree": 3, "disagree": 0}, "on_each_pair's_order": {"agree": 3, "disagree": 0}, "mean_difference": 0.0433, "mean_absolute_difference_as_percent_of_the_mean_size": 11.0, "mean_absolute_difference_in_changes_between_members_as_percent_of_their_mean_size": 13.1}, "PBEsol against r²SCAN+rVV10": {"on_each_member's_sign": {"agree": 3, "disagree": 0}, "on_each_pair's_order": {"agree": 3, "disagree": 0}, "mean_difference": 0.893, "mean_absolute_difference_as_percent_of_the_mean_size": 24.1, "mean_absolute_difference_in_changes_between_members_as_percent_of_their_mean_size": 22.4}, "LDA against r²SCAN+rVV10": {"on_each_member's_sign": {"agree": 3, "disagree": 0}, "on_each_pair's_order": {"agree": 3, "disagree": 0}, "mean_difference": 2.77, "mean_absolute_difference_as_percent_of_the_mean_size": 74.6, "mean_absolute_difference_in_changes_between_members_as_percent_of_their_mean_size": 86.3}}}, {"quantity": "the tetragonal phase's static permittivity normal to the film, with its fourfold axis at about 55° to the film's normal", "methods_and_checks": ["DFT, for one domain at 0 K, from structures that the learned potential PET-MAD proposed. Each functional has its own relaxations. Against measurements, the static permittivity of stress-free cells in r²SCAN+rVV10 had errors of −31 to +145% (8 values) in HfO2 and its alloys and −11 to +27% (6 values) in ZrO2 and its alloys."], "members": [{"member": "-2%", "note": "In every method the tetragonal cell has distorted with the cell's own period, and only 22 to 44% of the Hf and Zr that could have eight bonds keep them. That can halve its permittivity.", "r²SCAN+rVV10": 31.9, "r²SCAN": 28.1, "PBEsol": 31.4, "LDA": 29.6}, {"member": "0%", "note": "In every method the tetragonal cell has distorted with the cell's own period, and only 40 to 44% of the Hf and Zr that could have eight bonds keep them. That can halve its permittivity.", "r²SCAN+rVV10": 33.4, "r²SCAN": 38.9, "PBEsol": 37.6, "LDA": 34.9}, {"member": "2%", "note": "In every method the tetragonal cell has distorted with the cell's own period, and only 22% of the Hf and Zr that could have eight bonds keep them. That can halve its permittivity.", "r²SCAN+rVV10": 24.2, "r²SCAN": 25.1, "PBEsol": 26.0, "LDA": 24.0}], "agreement": {"margin": 0.3, "all methods": {"on_each_member's_sign": {"agree": 3, "disagree": 0}, "on_each_pair's_order": {"agree": 3, "disagree": 0}}, "r²SCAN against r²SCAN+rVV10": {"on_each_member's_sign": {"agree": 3, "disagree": 0}, "on_each_pair's_order": {"agree": 3, "disagree": 0}, "mean_difference": 0.867, "mean_absolute_difference_as_percent_of_the_mean_size": 11.4, "mean_absolute_difference_in_changes_between_members_as_percent_of_their_mean_size": 101.1}, "PBEsol against r²SCAN+rVV10": {"on_each_member's_sign": {"agree": 3, "disagree": 0}, "on_each_pair's_order": {"agree": 3, "disagree": 0}, "mean_difference": 1.83, "mean_absolute_difference_as_percent_of_the_mean_size": 7.3, "mean_absolute_difference_in_changes_between_members_as_percent_of_their_mean_size": 51.1}, "LDA against r²SCAN+rVV10": {"on_each_member's_sign": {"agree": 3, "disagree": 0}, "on_each_pair's_order": {"agree": 3, "disagree": 0}, "mean_difference": -0.333, "mean_absolute_difference_as_percent_of_the_mean_size": 4.5, "mean_absolute_difference_in_changes_between_members_as_percent_of_their_mean_size": 41.3}}}]}